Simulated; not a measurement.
{"material": "amorphous SiO₂/largely crystalline HfO₂ with an oxide layer of 75% Zr and 25% Dy", "family": "dipole layers between amorphous silica and largely crystalline hafnia", "design": {"dopant": "Dy", "codopant": "Zr", "share": 75}, "added_cations_1e14_per_cm2": {"Dy": 1.81, "Zr": 5.44}, "method": "Learned potentials made this structure. NEP89 quenched the two films, and PET-MAD relaxed them, and then, with every mass set to 25 u, melted the middle of the stack at 5000 K, held it at 3200 K for 4.5 ps, cooled it to 1400 K in 9 ps and then to 100 K, and relaxed it. r²SCAN in our DFT code at 500 eV (PAW, Γ point, dipole correction) then relaxed it for up to 12 steps, towards 0.12 eV/Å. Atoms tagged 0 stayed where the potentials put them, and those tagged 2 moved as one body. The undoped stacks' and crystalline oxides' values were calculated beforehand in our DFT code, with the same PAW files. A threshold shift is the vacuum step of a blank, which is the same stack with a layer of HfO₂, less this stack's. The learned potential is poor for open 4f shells, so it melted Y in place of Dy, and only the DFT relaxation tells the two apart. There Dy is trivalent, with its 4f electrons held in the core, so their levels are left out of the gap.", "check_against_measurements": "This method missed its check: for six elements, differences between mean shifts were 0.32 V off, where 0.25 was allowed and predicting no change gives 0.44. That supports a large change's direction, and not its size. The other quantities are unchecked. Measured with Dy alone, in other stacks: about −0.25 V from a 1 nm cap, of which an unknown share reached the interface (Van Elshocht et al., Journal of Vacuum Science and Technology B 27, 209, 2009). No measured shift was compared for Zr.", "limits": "There is no silicon channel, gate metal or fixed charge, and the layer was put at the interface by hand. The potentials have no explicit long-range electrostatics. PET-MAD's energies favour large dipoles more than r²SCAN's do, so it probably exaggerates differences between layers. The slab's free faces can set its gap. The melt's height is fixed by an assumed volume for each oxide, which the added thickness mostly repeats.", "note": "This is one small glass. Its step scatters from glass to glass by 0.6 to 1.2 V, depending on the layer, so only the mean of many is a prediction. A state's shares are as our DFT code divides it among the atoms, and another division would give other shares.", "caution": "Some of these results are doubtful; see the notes after them.", "zero_of_the_shifts": "The blank only adds HfO₂ to HfO₂, which should shift nothing, yet its vacuum step lies 0.26 ± 0.05 V from that of the stack with no layer, for an unknown cause. So the zero of these shifts is unsure by about that much, and those from the blank were mostly more negative than the measured ones. This layer's mean shift is negative from the blank and positive from the stack with no layer, so the calculation doesn't show which way it moves a threshold.", "threshold_shift_of_all_cells_V": {"mean": -0.199, "standard_error": 0.063, "cells": 128, "mean_from_the_stack_with_no_layer": 0.065}, "r2SCAN": {"vacuum_step_hafnia_less_silica_eV": -1.141, "slab_gap_eV": 3.936, "highest_filled_state_shares": {"Si": 0.0, "O": 0.96, "Hf": 0.01, "Zr": 0.01, "Dy": 0.01}, "lowest_empty_state_shares": {"Si": 0.0, "O": 0.44, "Hf": 0.51, "Zr": 0.04, "Dy": 0.0}, "threshold_shift_V": -0.399, "largest_force_left_eV_per_angstrom": 0.085, "dopants": {"Dy": {"effective_coordination_number": 4.89, "oxygen_bond_angstrom": 2.229, "share_of_its_oxygens_on_Si": 0.3, "share_of_its_oxygens_on_Hf": 0.5}, "Zr": {"effective_coordination_number": 5.13, "oxygen_bond_angstrom": 2.069, "share_of_its_oxygens_on_Si": 0.3, "share_of_its_oxygens_on_Hf": 0.48}}, "Si_O_Si_bridges": 43, "oxygens_on_one_Si": 10, "O_O_bonds": 0}, "structure_from_the_learned_potentials": {"cell_angstrom": [10.5, 10.5, 29.0], "elements": "Si O Si O O O O Si Si Si O Si Si O O O O O Si O O O Si Si O O Si O O Si Si O Si O O O O O Si O O Si O O O O O Si Si O O O O Si Si O O O O O O Si Si O O O O Si O Si O O O Hf Hf O Hf Hf O Hf Hf O O O O O O O O O Hf Hf Hf O O O O O O O Hf Hf Hf Hf O O O O Hf O O O Hf O O Hf O O O O O Hf O O O O O Hf O O O O Hf O Hf Hf Hf Hf O O O O O Hf Zr O O O Zr O O Dy Zr O O Zr O O Dy Zr O O O O O Zr O", "tags": "11111001000011011001110101010110000100111000010100101100000111001011101122211121121121111122211112121112121211111212221211212212111211111211122111111111111111111111111", "positions_angstrom": [[6.401, 6.881, 9.608], [9.111, 9.538, 12.106], [1.84, 4.41, 10.575], [4.661, 10.193, 10.529], [7.2, 0.359, 9.773], [4.228, 0.771, 5.957], [3.615, 0.023, 8.311], [9.996, 6.046, 10.016], [8.544, 1.323, 6.072], [1.654, 8.799, 6.577], [7.317, 7.693, 6.054], [6.32, 3.353, 6.109], [7.647, 4.454, 10.895], [6.964, 3.186, 10.146], [10.498, 6.438, 8.498], [6.716, 5.811, 10.793], [8.981, 4.792, 10.014], [3.289, 8.769, 6.408], [4.272, 9.977, 6.926], [6.706, 8.378, 10.126], [1.111, 9.797, 11.718], [10.088, 7.393, 13.459], [1.027, 1.058, 5.788], [5.72, 3.042, 9.117], [3.034, 5.487, 7.974], [4.559, 2.182, 9.821], [7.544, 6.204, 6.696], [9.3, 7.24, 10.882], [8.376, 9.32, 7.937], [6.232, 9.853, 10.623], [10.166, 1.996, 13.53], [3.107, 3.1, 7.083], [0.102, 6.146, 6.918], [7.594, 2.522, 5.524], [7.888, 10.376, 5.657], [9.991, 1.478, 12.014], [9.104, 5.886, 6.389], [1.35, 9.315, 8.118], [3.734, 1.041, 10.653], [9.849, 0.121, 9.788], [0.738, 5.576, 10.98], [2.081, 4.222, 7.618], [1.308, 1.248, 7.394], [0.946, 4.78, 6.611], [2.177, 1.953, 5.01], [1.882, 3.354, 11.728], [8.712, 1.345, 7.717], [6.281, 8.701, 13.287], [7.343, 9.203, 6.657], [6.665, 4.953, 6.116], [8.718, 1.861, 14.286], [1.139, 9.95, 5.53], [6.454, 9.924, 12.235], [4.038, 5.593, 9.203], [8.544, 0.18, 8.841], [5.803, 9.532, 7.049], [6.145, 2.661, 7.587], [0.892, 7.412, 6.268], [7.179, 6.339, 8.275], [7.932, 4.105, 12.445], [1.478, 3.824, 9.091], [10.231, 10.49, 11.371], [2.012, 0.276, 8.505], [4.918, 3.121, 5.272], [3.256, 5.233, 10.569], [10.025, 1.533, 5.428], [2.209, 0.922, 9.984], [9.014, 7.944, 12.328], [5.182, 4.53, 8.909], [3.613, 2.255, 5.783], [4.802, 6.997, 9.305], [7.569, 7.723, 13.039], [2.203, 9.657, 22.141], [9.209, 7.986, 23.272], [0.47, 5.549, 21.663], [0.501, 6.269, 19.719], [9.212, 2.69, 21.061], [7.496, 5.652, 17.412], [9.218, 4.56, 22.169], [4.121, 5.663, 17.658], [5.792, 7.918, 19.56], [7.46, 6.741, 23.4], [0.307, 1.143, 17.047], [7.375, 1.124, 20.813], [5.707, 1.594, 22.846], [2.23, 6.654, 17.837], [9.164, 9.863, 18.559], [0.389, 6.091, 15.631], [2.236, 1.561, 19.246], [5.474, 1.862, 18.829], [3.95, 0.258, 22.679], [7.451, 0.258, 22.69], [5.706, 7.994, 23.265], [5.788, 9.716, 18.278], [3.946, 3.631, 20.636], [0.744, 9.143, 15.485], [5.856, 4.469, 17.228], [3.961, 9.18, 23.982], [9.584, 7.266, 17.702], [9.21, 1.59, 22.862], [0.459, 0.35, 18.931], [4.75, 2.57, 16.808], [3.881, 0.309, 18.996], [3.97, 5.553, 21.662], [4.061, 6.234, 19.662], [2.208, 1.594, 22.844], [7.471, 6.416, 19.57], [2.198, 7.087, 21.465], [9.438, 2.833, 17.254], [4.104, 1.083, 20.89], [9.229, 1.943, 19.09], [7.442, 8.979, 20.022], [2.205, 2.642, 21.037], [5.72, 4.566, 22.159], [0.987, 1.166, 14.126], [0.448, 0.256, 22.689], [5.7, 7.086, 21.459], [3.959, 6.739, 23.402], [3.211, 9.63, 14.974], [0.455, 9.176, 23.99], [3.898, 8.881, 19.788], [7.426, 0.354, 18.904], [7.449, 9.179, 23.99], [7.702, 1.287, 17.064], [2.219, 4.564, 22.16], [0.46, 6.735, 23.408], [7.444, 3.661, 20.621], [7.474, 5.55, 21.661], [0.478, 3.636, 20.633], [0.156, 3.53, 13.727], [5.576, 4.814, 13.992], [5.708, 9.659, 22.13], [7.477, 0.598, 15.251], [0.538, 8.921, 19.904], [0.428, 5.572, 17.697], [9.201, 8.003, 19.576], [5.692, 2.66, 21.013], [2.205, 7.989, 23.27], [4.044, 6.705, 15.828], [8.227, 4.022, 15.983], [0.353, 1.091, 20.881], [9.212, 7.083, 21.464], [9.203, 9.653, 22.144], [2.165, 7.801, 19.508], [4.087, 6.106, 13.967], [2.132, 9.773, 18.047], [0.646, 3.757, 17.056], [3.168, 2.104, 15.359], [9.575, 7.905, 15.675], [9.096, 4.649, 18.244], [4.055, 0.593, 16.998], [4.779, 8.85, 16.257], [7.179, 3.776, 14.31], [7.857, 6.737, 15.826], [6.186, 9.53, 14.724], [2.02, 0.362, 16.084], [4.96, 7.797, 13.243], [2.255, 6.847, 13.27], [1.722, 8.914, 13.541], [2.527, 2.529, 13.497], [3.602, 1.396, 12.232], [2.668, 4.531, 14.092], [6.062, 2.24, 15.11], [5.728, 7.112, 17.716], [3.427, 3.855, 17.447], [0.861, 5.481, 13.816], [8.64, 9.603, 15.498]]}, "structure_after_r2SCAN": {"cell_angstrom": [10.5, 10.5, 29.0], "elements": "Si O Si O O O O Si Si Si O Si Si O O O O O Si O O O Si Si O O Si O O Si Si O Si O O O O O Si O O Si O O O O O Si Si O O O O Si Si O O O O O O Si Si O O O O Si O Si O O O Hf Hf O Hf Hf O Hf Hf O O O O O O O O O Hf Hf Hf O O O O O O O Hf Hf Hf Hf O O O O Hf O O O Hf O O Hf O O O O O Hf O O O O O Hf O O O O Hf O Hf Hf Hf Hf O O O O O Hf Zr O O O Zr O O Dy Zr O O Zr O O Dy Zr O O O O O Zr O", "tags": "11111001000011011001110101010110000100111000010100101100000111001011101122211121121121111122211112121112121211111212221211212212111211111211122111111111111111111111111", "positions_angstrom": [[6.422, 6.866, 9.616], [9.179, 9.485, 12.025], [1.871, 4.384, 10.555], [4.706, 10.164, 10.503], [7.231, 0.358, 9.798], [4.228, 0.771, 5.957], [3.615, 0.023, 8.311], [10.001, 5.993, 9.982], [8.544, 1.323, 6.072], [1.654, 8.799, 6.577], [7.317, 7.693, 6.054], [6.32, 3.353, 6.109], [7.686, 4.422, 10.848], [6.958, 3.158, 10.142], [10.498, 6.438, 8.498], [6.75, 5.775, 10.781], [8.986, 4.745, 9.914], [3.289, 8.769, 6.408], [4.272, 9.977, 6.926], [6.74, 8.36, 10.125], [1.177, 9.576, 11.539], [10.212, 7.299, 13.317], [1.027, 1.058, 5.788], [5.716, 3.038, 9.111], [3.034, 5.487, 7.974], [4.561, 2.162, 9.793], [7.544, 6.204, 6.696], [9.318, 7.204, 10.797], [8.376, 9.32, 7.937], [6.272, 9.831, 10.627], [10.315, 1.814, 13.434], [3.107, 3.1, 7.083], [0.102, 6.146, 6.918], [7.594, 2.522, 5.524], [7.888, 10.376, 5.657], [10.192, 1.366, 11.899], [9.104, 5.886, 6.389], [1.35, 9.315, 8.118], [3.763, 1.005, 10.619], [9.895, 0.073, 9.708], [0.709, 5.487, 10.982], [2.081, 4.222, 7.618], [1.308, 1.248, 7.394], [0.946, 4.78, 6.611], [2.177, 1.953, 5.01], [1.982, 3.361, 11.725], [8.712, 1.345, 7.717], [6.359, 8.552, 13.193], [7.343, 9.203, 6.657], [6.665, 4.953, 6.116], [8.843, 1.708, 14.125], [1.139, 9.95, 5.53], [6.51, 9.869, 12.242], [4.047, 5.604, 9.192], [8.544, 0.18, 8.841], [5.803, 9.532, 7.049], [6.145, 2.661, 7.587], [0.892, 7.412, 6.268], [7.179, 6.339, 8.275], [8.082, 4.056, 12.368], [1.488, 3.802, 9.082], [10.334, 10.369, 11.264], [2.012, 0.276, 8.505], [4.918, 3.121, 5.272], [3.248, 5.263, 10.549], [10.025, 1.533, 5.428], [2.22, 0.914, 9.985], [9.102, 7.891, 12.254], [5.178, 4.526, 8.916], [3.613, 2.255, 5.783], [4.823, 6.997, 9.312], [7.657, 7.614, 12.921], [2.427, 9.395, 21.924], [9.433, 7.723, 23.055], [0.694, 5.287, 21.446], [0.732, 6.015, 19.499], [9.434, 2.432, 20.855], [7.708, 5.426, 17.198], [9.442, 4.297, 21.952], [4.324, 5.433, 17.442], [6.012, 7.668, 19.36], [7.684, 6.478, 23.183], [0.508, 0.916, 16.879], [7.603, 0.868, 20.602], [5.931, 1.331, 22.629], [2.441, 6.419, 17.61], [9.375, 9.59, 18.316], [0.517, 5.913, 15.423], [2.447, 1.301, 19.046], [5.702, 1.632, 18.63], [4.174, -0.004, 22.462], [7.675, -0.005, 22.473], [5.93, 7.732, 23.048], [5.989, 9.475, 18.107], [4.17, 3.373, 20.434], [0.96, 8.912, 15.374], [6.044, 4.25, 16.938], [4.186, 8.918, 23.765], [9.764, 7.014, 17.511], [9.434, 1.327, 22.645], [0.656, 0.099, 18.736], [4.943, 2.35, 16.66], [4.091, 0.049, 18.808], [4.194, 5.29, 21.445], [4.275, 5.975, 19.446], [2.432, 1.331, 22.627], [7.685, 6.162, 19.365], [2.422, 6.824, 21.248], [9.645, 2.607, 17.052], [4.327, 0.832, 20.679], [9.439, 1.68, 18.883], [7.666, 8.733, 19.822], [2.429, 2.386, 20.83], [5.944, 4.304, 21.942], [1.117, 0.953, 14.025], [0.673, -0.007, 22.472], [5.924, 6.824, 21.242], [4.183, 6.476, 23.186], [3.387, 9.447, 14.773], [0.679, 8.913, 23.773], [4.107, 8.615, 19.582], [7.652, 0.099, 18.697], [7.673, 8.916, 23.773], [7.93, 0.991, 16.843], [2.443, 4.301, 21.943], [0.684, 6.472, 23.192], [7.668, 3.407, 20.407], [7.698, 5.288, 21.444], [0.7, 3.378, 20.42], [0.346, 3.322, 13.686], [5.648, 4.576, 13.786], [5.932, 9.396, 21.913], [7.629, 0.371, 15.03], [0.747, 8.67, 19.703], [0.63, 5.341, 17.46], [9.414, 7.748, 19.374], [5.919, 2.405, 20.807], [2.43, 7.727, 23.053], [4.238, 6.506, 15.627], [8.401, 3.81, 15.819], [0.561, 0.837, 20.672], [9.436, 6.82, 21.247], [9.427, 9.391, 21.927], [2.367, 7.543, 19.294], [4.213, 5.926, 13.766], [2.354, 9.517, 17.856], [0.842, 3.534, 16.801], [3.328, 1.928, 15.264], [9.759, 7.74, 15.509], [9.317, 4.404, 18.045], [4.261, 0.354, 16.814], [4.884, 8.628, 16.139], [7.282, 3.595, 14.187], [8.056, 6.529, 15.633], [6.312, 9.276, 14.677], [2.214, 0.132, 15.927], [5.05, 7.651, 13.046], [2.376, 6.674, 13.078], [1.868, 8.742, 13.373], [2.6, 2.433, 13.49], [3.659, 1.333, 12.198], [2.764, 4.418, 14.066], [6.224, 2.01, 14.945], [5.94, 6.866, 17.52], [3.632, 3.624, 17.345], [0.976, 5.323, 13.6], [8.877, 9.42, 15.035]]}, "notes_on_the_results": {"known_limit": "Where our DFT code holds a lanthanide's 4f shell in the core, it uses pslibrary's PAW files with an added f projector. That projector was set by agreement with VASP, so a repeat in VASP isn't wholly independent. "}, "run_times": ["melt and quench of 2 cells with the learned potential PET-MAD, 64 runs (167 atoms): 2,020 to 5,222 s each on 4 vCPUs (AMD EPYC, Intel Xeon).", "r²SCAN relaxation in our DFT code, 128 runs (167 atoms): 122 to 805 s each on 16 vCPUs (AMD EPYC, Intel Xeon).", "HSE06 single point in our DFT code, 4 runs (167 atoms): 458 to 646 s each on 16 vCPUs (AMD EPYC)."]}